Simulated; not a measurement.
{"step": "the N vacancy + H₂ → 2 H on its cations, in a cell of charge +1", "site": "a vacancy of N", "place": "0.5 Å into the GaN from interface 1, GaN(1-100) under SiO₂", "stack": "SiO₂ on GaN(1-100)", "series": ["the reactions of one N vacancy (at N148, a vacancy of N) in a stack of SiO₂ on GaN(1-100), by the reagent", "the step the N vacancy + H₂ → 2 H on its cations, in a cell of charge +1, at the N vacancy of GaN in a stack of SiO₂ on GaN(1-100), by its depth at interface 1, GaN(1-100) under SiO₂"], "model": "The clean cell has 269 atoms and is 12.7 × 10.4 Å in the plane. It repeats 13 Å of GaN and 12 Å of amorphous SiO₂, with no vacuum. In the plane the GaN has r²SCAN's lattice constant (a = 3.184 Å). The film is one small, fully bonded network of about 2.2 g/cm³, which stands in for the glass. Each face has seven Ga–O and seven N–Si bonds to the film. The cell is one of 48 networks that were annealed by switching bonds under a model of springs, with four H atoms on chosen sorts of site. The learned potential PET-MAD relaxed the lowest, and r²SCAN chose among eight for a low energy, a clean gap, a small field in the channel and a usual density. The cell was aged until 47 anneals and pushes with PET-MAD proposed nothing that r²SCAN put 0.01 eV lower. r²SCAN then relaxed its atoms and its period. A real interface has many local structures, and this is only one.", "method": "Plane-wave PAW DFT in our DFT code, with waves that fade out about a cutoff of 510 eV and end at 561, the one k-point (¼, ¼, ¼) and 0.01 eV of Gaussian smearing. A model of springs sketched routes for this step, with its possible partners and the sides from which they meet. A learned potential followed those, and proposed 3 routes. The meta-GGA r²SCAN took a single point at each one's top, and relaxed the ends of each, with all atoms free in a fixed lattice. It ran a climbing-image nudged elastic band of five inner images on 2 of them, and the one with about the lowest top is given, with a preference for the named bonds and for low ends. That path's top came before one of its bonds broke, so it was run again for the part in which that breaks, which is the part given. The screened hybrid HSE06 then relaxed that route's ends and band again. The values in the double range-separated hybrid HISS are single points on HSE06's structures. A charge's periodic images are removed by this study's own solution of Komsa and Pasquarello's model for layered dielectrics. A band edge is the bulk's in the same functional, lined up by the potential in its layer. Every functional's start, top and end were solved with a search for lower electronic states. This is one step at one site of one model, and another mechanism can be lower. The energies have no vibrations, tunnelling or temperature.", "known_errors": "Against 10 measured activation energies of H₂'s reaction with dangling bonds and of the H's loss, with zero-point terms, HSE06 was 0.35 eV off on average (16% of their size). That missed our marks, but beat predicting no change between like cases. The others' mean misses were: HISS 0.36 eV (17%), r²SCAN 0.39 eV (18%). At the Si and Ge of a channel, its barriers counted from H₂ in the gas were on average 0.33 eV too low (21%), and its energies to free an H atom 0.48 eV too high (18%). Some of the measured barriers count from H₂ dissolved in the oxide, which could move that first error by 0.1 eV (6%) either way. Those are all in Si, SiGe, SiC or SiO₂, and no other material's, passivant's or step's energy was checked. In 162 cases drawn at random, a wider search from another seed found a top over 0.1 eV lower in r²SCAN for 11, by up to 1.05 eV (65% of its barrier). In 124 cases, VASP's r²SCAN barrier on the same structures differed by 0.01 eV on average (0.9%).", "notes": ["In HSE06 and r²SCAN an atom over 5 Å away moves by over 0.4 Å between the ends, so the energies may include a change in the stack itself.", "This is only the part of a route in which H270–H271 breaks, and its start is a well on that route. "], "conventions": "The reaction energy is the end's less the start's. Each is this route's own local minimum, with the reactants or the products side by side, and their lowest form can lie well under it. Atoms keep their numbers in the clean stack, but for added ones and the site's own H, which follow those, and z runs across the layers. Each near atom is given in one periodic image, so a bond may cross the cell's edge. An IAO charge is an atom's charge in our DFT code's intrinsic atomic orbitals. This thin cell's gap is wider than the bulk's, so it can hold a carrier on atoms that it would leave in a thick layer.", "bonds_in_HSE06": {"broken": ["H270–H271"], "formed": ["Ga131–H271", "Ga143–H271", "Ga147–H270", "Si183–H270"]}, "reaction_energy_eV": {"HSE06": -1.23, "HISS": -1.35, "r²SCAN": -1.28}, "agreement_of_the_functionals": {"spread_of_the_barrier": "0.12 eV, or 36% of HSE06's barrier", "all_give_the_reaction_energy_one_sign": true}, "paths": {"HSE06": {"distance_along_it_angstrom": [0.0, 1.15, 2.32, 3.42, 4.4, 5.75, 6.98], "uncorrected_energy_eV": [0.0, 0.35, -0.9, -1.02, -1.04, -1.07, -1.19], "lengths_angstrom": {"Ga131–H271": [2.96, 2.42, 1.87, 1.88, 1.82, 1.78, 1.77], "Ga143–H270": [4.16, 3.67, 3.93, 3.5, 3.27, 3.05, 2.94], "Ga143–H271": [3.43, 2.91, 2.48, 1.84, 1.78, 1.77, 1.77], "Ga147–H270": [3.12, 2.7, 2.77, 2.37, 2.01, 1.84, 1.81], "Si183–H270": [2.04, 1.63, 1.47, 1.52, 1.57, 1.59, 1.58], "H270–H271": [0.77, 0.96, 2.18, 2.28, 2.18, 2.07, 2.04]}}, "r²SCAN": {"distance_along_it_angstrom": [0.0, 1.12, 2.38, 3.58, 4.79, 6.03, 7.34], "uncorrected_energy_eV": [0.0, 0.29, -0.93, -1.05, -1.09, -1.13, -1.24], "lengths_angstrom": {"Ga131–H271": [2.99, 2.46, 1.88, 1.86, 1.8, 1.77, 1.76], "Ga143–H270": [4.17, 3.68, 3.94, 3.46, 3.21, 3.02, 2.94], "Ga143–H271": [3.43, 2.94, 2.42, 1.81, 1.77, 1.76, 1.76], "Ga147–H270": [3.13, 2.7, 2.76, 2.28, 1.92, 1.8, 1.78], "Si183–H270": [2.06, 1.64, 1.47, 1.53, 1.59, 1.59, 1.59], "H270–H271": [0.76, 0.94, 2.24, 2.27, 2.16, 2.07, 2.05]}}}, "hydrogen's_vibrations_in_r²SCAN": {"moving_atoms_with_all_others_held": ["H270", "H271"], "harmonic_modes_per_cm": {"start": [236, 381, 514, 593, 887, 4045], "top": ["145i", 640, 905, 954, 1511, 1842], "end": [727, 815, 877, 1100, 1324, 1820]}, "zero_point_energy_to_add_eV": {"barrier": {"H": -0.05, "D": -0.035}, "reverse_barrier": {"H": -0.05, "D": -0.036}, "reaction_energy": {"H": 0.0, "D": 0.0}}}, "electrons_in_HSE06": {"gap of GaN, eV": 3.21, "start": {"iao_charges": {"H270": 0.11, "H271": 0.01, "Si183": 1.81, "Ga147": 0.74, "Ga131": 0.65, "Ga143": 0.68}, "localised orbitals over the valence edge of GaN": [{"eV": -0.13, "spin": "both", "filling": 1.0, "largest_shares": {"Ga131": 0.12, "Ga147": 0.12, "Ga143": 0.12, "N119": 0.05}}, {"eV": 3.49, "spin": "both", "filling": 0.0, "largest_shares": {"Ga143": 0.2, "Ga131": 0.18, "N155": 0.08, "Ga147": 0.05}}]}, "top": {"iao_charges": {"H270": -0.09, "H271": 0.07, "Si183": 1.7, "Ga147": 0.74, "Ga131": 0.71, "Ga143": 0.78}, "localised orbitals over the valence edge of GaN": [{"eV": -0.16, "spin": "both", "filling": 1.0, "largest_shares": {"H271": 0.15, "H270": 0.11, "Ga147": 0.08, "Ga131": 0.08}}, {"eV": 3.16, "spin": "both", "filling": 0.0, "largest_shares": {"Ga143": 0.23, "H271": 0.12, "Ga147": 0.08, "Ga131": 0.06}}]}, "end": {"iao_charges": {"H270": -0.24, "H271": -0.17, "Si183": 1.69, "Ga147": 0.94, "Ga131": 0.83, "Ga143": 0.81}, "localised orbitals over the valence edge of GaN": [{"eV": 3.4, "spin": "both", "filling": 0.0, "largest_shares": {"Ga131": 0.15, "H271": 0.13, "Ga143": 0.11, "N155": 0.08}}]}}, "ends_in_HSE06": {"start": [{"atom": "H270", "bonds_angstrom": {"H271": 0.767}}, {"atom": "H271", "bonds_angstrom": {"H270": 0.767}}, {"atom": "Si183", "bonds_angstrom": {"O200": 1.543, "O212": 1.556, "O208": 1.586}, "bond_angles_degrees": [114.5, 119.3, 125.5]}, {"atom": "Ga147", "bonds_angstrom": {"O266": 1.844, "N130": 1.934, "N142": 1.943}, "bond_angles_degrees": [101.2, 103.3, 113.4]}, {"atom": "Ga131", "bonds_angstrom": {"N132": 1.951, "N119": 1.991, "N155": 2.159}, "bond_angles_degrees": [102.5, 107.4, 114.6]}, {"atom": "Ga143", "bonds_angstrom": {"N128": 1.926, "N144": 1.956, "N160": 1.966}, "bond_angles_degrees": [105.7, 107.9, 109.7]}], "end": [{"atom": "H270", "bonds_angstrom": {"Si183": 1.584, "Ga147": 1.806}, "bond_angles_degrees": [173.6]}, {"atom": "H271", "bonds_angstrom": {"Ga131": 1.768, "Ga143": 1.77}, "bond_angles_degrees": [142.8]}, {"atom": "Si183", "bonds_angstrom": {"O212": 1.569, "H270": 1.584, "O200": 1.585, "O208": 1.601}, "bond_angles_degrees": [99.2, 104.0, 104.3, 106.2, 118.6, 121.3]}, {"atom": "Ga147", "bonds_angstrom": {"O266": 1.799, "H270": 1.806, "N142": 1.918, "N130": 1.929}, "bond_angles_degrees": [91.1, 108.6, 109.7, 109.7, 112.5, 123.6]}, {"atom": "Ga131", "bonds_angstrom": {"H271": 1.768, "N132": 1.902, "N119": 1.963, "N155": 2.088}, "bond_angles_degrees": [89.4, 102.9, 106.5, 113.4, 118.2, 123.1]}, {"atom": "Ga143", "bonds_angstrom": {"H271": 1.77, "N128": 1.897, "N144": 1.91, "N160": 1.941}, "bond_angles_degrees": [94.9, 104.5, 109.1, 113.0, 113.7, 121.0]}]}, "near_atoms_in_HSE06_angstrom": {"start": {"H271": [0.11, 0.06, 0.81], "H270": [0.3, -0.11, 1.53], "Ga147": [-0.23, -1.71, -1.1], "Si183": [-0.91, 1.53, 1.61], "Ga131": [1.3, 0.83, -1.79], "O200": [-0.34, 2.47, 0.53], "O208": [-2.22, 0.65, 1.47], "O266": [-0.21, -2.7, 0.46], "Ga143": [-1.77, 0.84, -1.95], "N155": [3.03, 0.26, -0.63], "O212": [-0.32, 1.58, 3.05], "O258": [2.56, -0.57, 2.02], "N130": [1.35, -2.31, -2.03], "N142": [-1.88, -2.34, -1.91], "N160": [-3.39, 0.28, -0.99], "Ga153": [2.95, -1.71, -1.06], "Ga145": [-0.25, 3.44, -1.07], "N132": [1.32, 2.77, -1.95], "Si189": [-3.57, 1.03, 0.6], "N119": [1.36, 0.25, -3.7], "N144": [-1.82, 2.8, -1.98], "N128": [-1.84, 0.22, -3.77], "O254": [0.83, -0.58, 3.98], "Si171": [0.0, -4.29, 0.52], "Si185": [-0.11, 0.66, 4.41], "O239": [-3.5, 2.62, 0.52], "Si168": [2.41, -0.73, 3.65], "Ga126": [-1.87, -1.73, -3.79], "Ga149": [2.91, 3.46, -0.98], "Ga99": [-0.24, 0.86, -4.68], "Ga129": [1.35, -4.28, -2.08], "Ga137": [4.52, 0.88, -1.87], "Ga141": [-1.84, -4.29, -1.94], "N146": [-0.21, -4.97, -1.09], "Ga138": [-4.99, 0.88, -2.03]}, "top, those over 0.1 Å from the start": {"H271": [0.0, 0.0, 0.0], "H270": [0.09, 0.03, 0.95], "Si183": [-0.77, 1.3, 1.49], "Ga131": [1.4, 0.85, -1.78], "Ga143": [-1.91, 0.91, -2.0], "O212": [-0.23, 1.46, 2.96], "O254": [0.87, -0.64, 4.07]}, "end, those over 0.1 Å from the start": {"H271": [-0.26, 0.47, -1.64], "H270": [-0.56, -0.47, 0.15], "Ga147": [-0.3, -1.97, -0.82], "Si183": [-0.81, 0.74, 1.14], "Ga131": [1.43, 0.94, -1.85], "O200": [-0.29, 2.0, 0.34], "O208": [-2.37, 0.64, 1.5], "O266": [-0.3, -2.98, 0.67], "Ga143": [-1.91, 0.95, -2.04], "O212": [-0.04, 0.2, 2.4], "O258": [2.68, -0.61, 2.18], "N130": [1.26, -2.28, -1.92], "Ga145": [-0.27, 3.32, -1.02], "O254": [1.23, -0.49, 4.44], "Si171": [0.01, -4.54, 0.62], "Si185": [0.02, 0.48, 4.0], "O239": [-3.62, 2.67, 0.51], "Si168": [2.71, -0.68, 3.83], "N146": [-0.22, -5.06, -1.04]}}, "other_routes_in_r²SCAN": ["Its top lies 0.56 eV over the given one's."], "run_times": ["r²SCAN relaxation in our DFT code (269 atoms): 61 s on 16 vCPUs (AMD EPYC).", "r²SCAN single point with a search for lower states in our DFT code (269 atoms): 144 s on 16 vCPUs (AMD EPYC).", "sketches of the reaction's routes from a model of springs: 3 s on 2 vCPUs (AMD EPYC).", "searches for saddles and their ends with a learned potential, and not DFT (270 atoms): 29 s on one shared H100.", "r²SCAN single point in our DFT code, 3 runs (270 atoms): 54 to 228 s each on 16 vCPUs (AMD EPYC, Intel Xeon, Intel Xeon 6975P-C).", "r²SCAN relaxation of a reaction's end in our DFT code, 8 runs (270 atoms): 103 to 517 s each on 16 vCPUs (AMD EPYC, AMD EPYC 9755, AMD EPYC 9R45, Intel Xeon, Intel Xeon 6975P-C).", "r²SCAN elastic band in our DFT code, 3 runs (270 atoms): 1,136 to 2,617 s each on 16 vCPUs (AMD EPYC, AMD EPYC 9755, Intel Xeon 6975P-C).", "r²SCAN single point with a search for lower states in our DFT code, 3 runs (270 atoms): 13 s each on one H100.", "HSE06 relaxation in our DFT code (269 atoms): 459 s on 16 vCPUs (AMD EPYC).", "HSE06 single point with a search for lower states in our DFT code (269 atoms): 43 s on one H200.", "HSE06 relaxation of a reaction's end in our DFT code, 2 runs (270 atoms): 15 to 18 s each on one H100.", "HSE06 elastic band in our DFT code (270 atoms): 126 s on one H100.", "HSE06 single point with a search for lower states in our DFT code, 3 runs (270 atoms): 41 to 43 s each on one H100.", "HISS single point with a search for lower states in our DFT code, 3 runs (270 atoms): 58 to 141 s each on one H100.", "HISS single point with a search for lower states in our DFT code (269 atoms): 66 s on one H200.", "r²SCAN displacements of hydrogen in our DFT code, 3 runs (270 atoms): 768 to 1,289 s each on 16 vCPUs (Intel Xeon)."]}